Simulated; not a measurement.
{"formula": "MoSe2", "space_group": "P6_3/mmc", "property": "core-level binding energy in X-ray photoemission", "of": {"line": "Se 3d5/2"}, "method": {"name": "HSE06 without the valence electrons' spin–orbit coupling, with a core electron taken out of one atom in a supercell of 54 atoms, and the valence electrons relaxed (ΔSCF)", "program": "dft", "known_error": "In our tests without moments, this calculation in HSE06 put 15 measured lines of elements past Ti too low by 0.4 to 2.8 eV, so only differences between one element's crystals should be set against measurements."}, "notes": ["The hole leaves the supercell charged. The DFT code adds 0.12 eV for its periodic images, with the electrons' permittivity of 6.8 to 16.0 that it gives in r²SCAN.", "Counted from the valence band's top, an energy tells as much of that top as of the atom's charge, and a spectrum that is counted from the Fermi level would lie higher.", "The energies are the calculation's own, with no measured line to set their scale. In the supercell, the DFT code's search for a lower state of the electrons was off. Satellites, vibrations and surfaces are left out."], "caution": "The crystal's structure or ground state is in some doubt; see the notes after the results.", "values": {"binding_energy_from_the_valence_band_top_eV": 53.26, "counted_from": "the valence band's top"}, "structure": {"cell": {"a": 3.305, "c": 13.092}, "sites": [["Mo", "2c", "1/3", "2/3", 0.25], ["Se", "4f", "1/3", "2/3", 0.6234]], "relaxed_in": "r²SCAN+rVV10", "starting_structure": "a calculated one from the Materials Project"}, "ground_state": {"method": "r²SCAN+rVV10", "program": "dft", "energy_above_hull_meV_per_atom": 0, "magnetic_order": "none"}, "notes_on_the_results": {"notes": ["The same calculation in plain r²SCAN gives 54.42 eV. Part of that difference is the core's own, and alike in all of the element's crystals.", "The remaining notes are on the crystal's structure and ground state.", "At its size, the gap in r²SCAN+rVV10 is typically 20 to 40% too narrow, by our tests, and can be under half the real one."]}, "run_times": {"this_property": ["HSE06 single point (6 atoms, 162 k-points): 10 s on 16 vCPUs (AMD EPYC).", "r²SCAN DFPT permittivity and Born charges with their ground state (6 atoms, 363 k-points, 363-point k-mesh for the density and further k-points of its own for the field's response): 10 s on 16 vCPUs (AMD EPYC).", "pydefect, image-charge correction: 2 s on 4 vCPUs (AMD EPYC).", "HSE06 ΔSCF core-level binding energy from a ground state and a spin-polarised core-hole run (54 atoms, 18 k-points): 51 min on 32 vCPUs (Intel Xeon).", "r²SCAN+rVV10 single point (6 atoms, 162 k-points): 6 s on 4 vCPUs (AMD EPYC).", "r²SCAN single point (6 atoms, 162 k-points): 4 s on 4 vCPUs (AMD EPYC).", "r²SCAN ΔSCF core-level binding energy from a ground state and a spin-polarised core-hole run (54 atoms, 18 k-points): 3.5 min on 16 vCPUs (AMD EPYC).", "Together these used 28 vCPU-hours."]}}